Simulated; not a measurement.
{"material": "monolayer ZrSe₂ on In(001)", "family": "contacts to monolayer semiconductors", "design": {"channel": "ZrSe2", "contact": "In", "face": "(001)"}, "system": "monolayer ZrSe₂ on In(001)", "channel": "ZrSe₂", "contact": "In", "contact_structure": "body-centred tetragonal", "contact_face": "(001)", "method": "One unstrained sheet on a slab of the contact, relaxed in r²SCAN+rVV10 by our DFT code, with 0.1 eV of Gaussian smearing, from a structure that the learned potential PET-MAD had chosen and relaxed. The Fermi level and the electrostatic potential are from r²SCAN+rVV10 single points in our DFT code. The work of separation is from r²SCAN+rVV10 single points on the whole and its two parts, in our DFT code. The free sheet's HSE06 band edges, from our DFT code, with corrections for spin–orbit coupling and the k-mesh from r²SCAN+rVV10 in VASP 6.6.1 (our patched build), are placed by the electrostatic potential at the sheet's innermost atoms. The values are the cells' weighted mean. The sheet can shift the work function even of this contact's underside, so that is taken from a single point on each bare slab, with the contact's atoms left in place, in r²SCAN+rVV10 in our DFT code. The change in the vacuum level is counted from that bare underside too, so it includes any change that the sheet makes by moving the contact's top atoms.", "check_against_measurements": {"summary": "Against published spectra of 18 monolayers on clean conductors (such as those of Bruix et al.), hole barriers were 0.20 eV off (root mean square, and 0.64 at worst), and the change from one channel to another 0.13 eV off, while three monolayer transistors' electron barriers (Xing et al. and Liu et al.) were 0.16 to 0.63 eV under the calculated ones. The change from one contact to another is much less sure: in those spectra it was 0.23 eV off, no better than predicting no change (0.20), and in devices, mostly of thicker flakes that were calculated as one sheet, it was 0.34 eV off against 0.42, a gain that rests on one laboratory's series, with only 5 of 14 large calculated changes measured at half their size or more. One more measured contact gave no result, as its relaxation didn't settle. A later comparison, with one spectrum each of MoSSe, WSSe, PtTe₂, phosphorene, arsenene and PbI₂ (such as that of Sakano et al.), was worse: their hole barriers were 0.38 eV off (0.73 for phosphorene), and a change of channel 0.41 eV, against 0.73 for predicting none. Beyond those, only the dichalcogenides of Mo and W, PtSe₂, InSe and GaSe were compared. The other properties, the metallic compounds and most of the other contacts weren't.", "properties": {"electron barrier": {"bar": "missed, with an error of 0.23 eV in a change of contact in spectra, against 0.20 for predicting no change, though it met the bar in devices and, over all the spectra, for a change of channel", "least_change_taken_as_resolved": "0.45 eV"}, "hole barrier": {"bar": "missed, with an error of 0.23 eV in a change of contact in spectra, against 0.20 for predicting no change, though it met the bar in devices and, over all the spectra, for a change of channel", "least_change_taken_as_resolved": "0.45 eV"}}, "failed": {"a barrier's change between two contacts, against spectra": "an error in a change of 0.23 eV, against a bar of 0.40 and 0.20 for predicting no change, though it beat that against devices"}}, "limits": "This is an ideal, clean and static contact to an undoped sheet, unlike a metal that is evaporated straight onto one. The free sheet's edges are moved rigidly, which leaves out the contact's screening of the gap and the mixing of their states. Barriers read from transistors can be far lower. Only pure Fe, Co and Ni have spin, and no charge density wave is looked for, though a contact's free top layer can relax into one. A thin slab's work function and the change in its vacuum level swing with its thickness, and the sheet can settle differently on each slab. Here the two slabs' changes are 0.06 eV apart (1.4% of the work function).", "definitions": "The electron barrier is the sheet's conduction edge less the Fermi level, and the hole barrier the Fermi level less its valence edge. The spacing is between the two facing planes of atoms. The work of separation parts the two without letting either relax.", "free_sheet": {"structure": "1T", "lattice_A": [3.792, 3.792], "ionisation_energy_eV": 6.015, "electron_affinity_eV": 4.972}, "values": {"electron_barrier_eV": null, "hole_barrier_eV": null, "work_function_of_slab_underside_eV": 3.995, "vacuum_level_change_on_adding_sheet_eV": 1.098, "rigid_work_of_separation_J_per_m2": 0.495, "spacing_between_outer_planes_A": 3.005}, "cells": [{"contact_thickness": "4 planes", "contact_strains": [0.0231, -0.0155], "area_A2": 62.27, "weight": 0.5, "values": {"electron_barrier_eV": null, "hole_barrier_eV": null, "work_function_of_slab_underside_eV": 3.981, "vacuum_level_change_on_adding_sheet_eV": 1.127, "rigid_work_of_separation_J_per_m2": 0.477, "spacing_between_outer_planes_A": 3.02}, "largest_force_eV_per_A": 0.015, "structure_from_learned_potential": {"cell_A": [[0.0, 6.568, 0.0], [-9.481, -3.284, 0.0], [0.0, 0.0, 27.582]], "symbols": ["Zr", "Se", "Se", "Zr", "Se", "Se", "Zr", "Se", "Se", "Zr", "Se", "Se", "Zr", "Se", "Se", "In", "In", "In", "In", "In", "In", "In", "In", "In", "In", "In", "In", "In", "In", "In", "In", "In", "In", "In", "In", "In", "In", "In", "In"], "positions_A": [[-14.508, 1.572, 19.032], [-14.499, 3.769, 20.579], [-12.606, 2.667, 17.43], [-10.707, 1.573, 19.033], [-10.712, 3.77, 20.58], [-8.816, 2.668, 17.422], [-12.608, 4.867, 19.025], [-12.606, 7.051, 20.582], [-10.709, 5.958, 17.409], [-6.911, 1.58, 19.027], [-6.922, 3.768, 20.58], [-5.022, 2.674, 17.408], [-8.824, 4.864, 19.027], [-8.808, 7.052, 20.58], [-6.916, 5.953, 17.423], [0.014, -0.1, 14.482], [-3.149, -0.082, 14.478], [-6.311, -0.099, 14.48], [0.008, 3.175, 14.453], [-3.15, 3.177, 14.442], [-6.306, 3.177, 14.451], [-1.58, 4.926, 11.915], [-4.74, 4.926, 11.915], [-7.901, -1.642, 11.915], [-1.58, 1.642, 11.915], [-4.74, 1.642, 11.915], [-7.901, 1.642, 11.915], [-3.16, 3.284, 9.472], [-6.32, 3.284, 9.472], [0.0, 0.0, 9.472], [-3.16, 0.0, 9.472], [-6.32, 0.0, 9.472], [0.0, 3.284, 9.472], [-4.74, 1.642, 7.0], [-7.901, 1.642, 7.0], [-1.58, 4.926, 7.0], [-4.74, -1.642, 7.0], [-7.901, -1.642, 7.0], [-1.58, 1.642, 7.0]]}, "structure_after_dft": {"cell_A": [[0.0, 6.568, 0.0], [-9.481, -3.284, 0.0], [0.0, 0.0, 27.582]], "symbols": ["Zr", "Se", "Se", "Zr", "Se", "Se", "Zr", "Se", "Se", "Zr", "Se", "Se", "Zr", "Se", "Se", "In", "In", "In", "In", "In", "In", "In", "In", "In", "In", "In", "In", "In", "In", "In", "In", "In", "In", "In", "In", "In", "In", "In", "In"], "positions_A": [[-14.507, 1.567, 19.077], [-14.498, 3.76, 20.625], [-12.608, 2.661, 17.474], [-10.707, 1.568, 19.076], [-10.714, 3.76, 20.626], [-8.817, 2.666, 17.471], [-12.608, 4.861, 19.068], [-12.605, 7.042, 20.627], [-10.709, 5.953, 17.464], [-6.912, 1.574, 19.074], [-6.921, 3.758, 20.63], [-5.027, 2.671, 17.463], [-8.821, 4.857, 19.076], [-8.81, 7.044, 20.628], [-6.918, 5.948, 17.471], [0.025, -0.067, 14.469], [-3.148, -0.048, 14.479], [-6.324, -0.058, 14.475], [-0.01, 3.222, 14.446], [-3.158, 3.237, 14.387], [-6.299, 3.218, 14.437], [-1.58, 4.926, 11.894], [-4.74, 4.926, 11.894], [-7.901, -1.642, 11.894], [-1.58, 1.642, 11.894], [-4.74, 1.642, 11.894], [-7.901, 1.642, 11.894], [-3.16, 3.284, 9.426], [-6.32, 3.284, 9.426], [0.0, 0.0, 9.426], [-3.16, 0.0, 9.426], [-6.32, 0.0, 9.426], [0.0, 3.284, 9.426], [-4.74, 1.642, 6.964], [-7.901, 1.642, 6.964], [-1.58, 4.926, 6.964], [-4.74, -1.642, 6.964], [-7.901, -1.642, 6.964], [-1.58, 1.642, 6.964]]}}, {"contact_thickness": "5 planes", "contact_strains": [0.0231, -0.0155], "area_A2": 62.27, "weight": 0.5, "values": {"electron_barrier_eV": null, "hole_barrier_eV": null, "work_function_of_slab_underside_eV": 4.008, "vacuum_level_change_on_adding_sheet_eV": 1.069, "rigid_work_of_separation_J_per_m2": 0.514, "spacing_between_outer_planes_A": 2.99}, "largest_force_eV_per_A": 0.015, "structure_from_learned_potential": {"cell_A": [[0.0, 6.568, 0.0], [-9.481, -3.284, 0.0], [0.0, 0.0, 30.079]], "symbols": ["Zr", "Se", "Se", "Zr", "Se", "Se", "Zr", "Se", "Se", "Zr", "Se", "Se", "Zr", "Se", "Se", "In", "In", "In", "In", "In", "In", "In", "In", "In", "In", "In", "In", "In", "In", "In", "In", "In", "In", "In", "In", "In", "In", "In", "In", "In", "In", "In", "In", "In", "In"], "positions_A": [[-14.51, 1.558, 21.528], [-14.501, 3.754, 23.077], [-12.608, 2.653, 19.928], [-10.708, 1.558, 21.529], [-10.713, 3.755, 23.077], [-8.818, 2.654, 19.92], [-12.609, 4.852, 21.522], [-12.607, 7.037, 23.079], [-10.71, 5.943, 19.909], [-6.912, 1.566, 21.524], [-6.923, 3.753, 23.078], [-5.023, 2.659, 19.908], [-8.825, 4.849, 21.524], [-8.81, 7.038, 23.078], [-6.917, 5.938, 19.921], [0.01, -0.073, 16.965], [-3.153, -0.054, 16.963], [-6.315, -0.072, 16.964], [0.004, 3.202, 16.931], [-3.155, 3.205, 16.916], [-6.312, 3.204, 16.928], [-1.58, 4.926, 14.415], [-4.74, 4.926, 14.415], [-7.901, -1.642, 14.415], [-1.58, 1.642, 14.415], [-4.74, 1.642, 14.415], [-7.901, 1.642, 14.415], [-3.16, 3.284, 11.937], [-6.32, 3.284, 11.937], [0.0, 0.0, 11.937], [-3.16, 0.0, 11.937], [-6.32, 0.0, 11.937], [0.0, 3.284, 11.937], [-4.74, 1.642, 9.472], [-7.901, 1.642, 9.472], [-1.58, 4.926, 9.472], [-4.74, -1.642, 9.472], [-7.901, -1.642, 9.472], [-1.58, 1.642, 9.472], [-6.32, 0.0, 7.0], [-9.481, 0.0, 7.0], [-3.16, 3.284, 7.0], [-6.32, 3.284, 7.0], [-9.481, -3.284, 7.0], [-3.16, 0.0, 7.0]]}, "structure_after_dft": {"cell_A": [[0.0, 6.568, 0.0], [-9.481, -3.284, 0.0], [0.0, 0.0, 30.079]], "symbols": ["Zr", "Se", "Se", "Zr", "Se", "Se", "Zr", "Se", "Se", "Zr", "Se", "Se", "Zr", "Se", "Se", "In", "In", "In", "In", "In", "In", "In", "In", "In", "In", "In", "In", "In", "In", "In", "In", "In", "In", "In", "In", "In", "In", "In", "In", "In", "In", "In", "In", "In", "In"], "positions_A": [[-14.507, 1.54, 21.527], [-14.499, 3.737, 23.073], [-12.608, 2.634, 19.922], [-10.708, 1.541, 21.527], [-10.714, 3.736, 23.073], [-8.82, 2.638, 19.916], [-12.609, 4.838, 21.518], [-12.606, 7.016, 23.077], [-10.706, 5.925, 19.909], [-6.915, 1.549, 21.525], [-6.92, 3.734, 23.078], [-5.028, 2.642, 19.908], [-8.822, 4.832, 21.525], [-8.811, 7.018, 23.077], [-6.915, 5.921, 19.918], [0.018, -0.043, 16.952], [-3.155, -0.033, 16.97], [-6.327, -0.041, 16.959], [-0.009, 3.237, 16.914], [-3.153, 3.249, 16.846], [-6.298, 3.24, 16.905], [-1.58, 4.926, 14.386], [-4.74, 4.926, 14.386], [-7.901, -1.642, 14.386], [-1.58, 1.642, 14.386], [-4.74, 1.642, 14.386], [-7.901, 1.642, 14.386], [-3.16, 3.284, 11.914], [-6.32, 3.284, 11.914], [0.0, 0.0, 11.914], [-3.16, 0.0, 11.914], [-6.32, 0.0, 11.914], [0.0, 3.284, 11.914], [-4.74, 1.642, 9.497], [-7.901, 1.642, 9.497], [-1.58, 4.926, 9.497], [-4.74, -1.642, 9.497], [-7.901, -1.642, 9.497], [-1.58, 1.642, 9.497], [-6.32, 0.0, 7.05], [-9.481, 0.0, 7.05], [-3.16, 3.284, 7.05], [-6.32, 3.284, 7.05], [-9.481, -3.284, 7.05], [-3.16, 0.0, 7.05]]}}], "notes_on_the_results": {"why_null": "Values of electron_barrier_eV and hole_barrier_eV that aren't known to be sound are left out."}, "run_times": ["starting structure from the learned potential PET-MAD, 2 runs (39 to 45 atoms): 18 to 20 s each on 16 vCPUs (AMD EPYC).", "r²SCAN+rVV10 relaxation in our DFT code, 2 runs (39 to 45 atoms): 110 to 155 s each on 16 vCPUs (Intel Xeon).", "r²SCAN+rVV10 single point in our DFT code, 2 runs (39 to 45 atoms): 72 to 175 s each on 16 vCPUs (AMD EPYC, Intel Xeon).", "r²SCAN+rVV10 single points on the whole and its two parts in our DFT code, 2 runs (39 to 45 atoms): 77 to 90 s each on 16 vCPUs (AMD EPYC).", "single point in r²SCAN+rVV10, in our DFT code, 2 runs (24 to 30 atoms): 67 to 86 s each on 8 vCPUs (AMD EPYC, Intel Xeon)."]}